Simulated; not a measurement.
{"formula": "C6H11I3N2", "space_group": "P-1", "property": "spin–orbit splittings at the band edges", "method": {"name": "r²SCAN with spin–orbit coupling", "program": "dft", "known_error": "In our tests on 11 semiconductors with no atom heavier than tellurium, r²SCAN's split-off energies were typically 5% under the measured ones (in Carrier and Wei, arXiv:cond-mat/0403409), while its gaps are usually too narrow, and its spin splittings have had only one test against measurement (Sakano et al., arXiv:1205.3005)."}, "notes": ["The bands, and so the gap, were made self-consistent with spin–orbit coupling, with no atom moved.", "The crystal has an inversion, which with time reversal keeps every level twofold, so no band's spins are split.", "Coordinates of k are in the reciprocal axes of the conventional cell.", "The remaining notes are on the crystal's structure and ground state.", "With spin–orbit coupling a gap in r²SCAN+rVV10 is usually too narrow, so it needn't be nearer the real one than the gap without."], "caution": "The crystal's structure or ground state is in some doubt; see the notes after the results.", "structure": {"cell": {"a": 7.649, "b": 9.564, "c": 9.685, "alpha": 117.01, "beta": 92.5, "gamma": 107.04}, "sites": [["C", "2i", 0.14, 0.189, 0.1635], ["C", "2i", 0.1742, 0.8412, 0.2093], ["C", "2i", 0.177, 0.6204, 0.2774], ["C", "2i", 0.2125, 0.3735, 0.284], ["C", "2i", 0.2524, 0.5836, 0.0496], ["C", "2i", 0.2604, 0.4527, 0.0681], ["H", "2i", 0.0002, 0.1515, 0.0974], ["H", "2i", 0.0268, 0.8163, 0.1716], ["H", "2i", 0.1367, 0.6734, 0.39], ["H", "2i", 0.1311, 0.1194, 0.2278], ["H", "2i", 0.1255, 0.4021, 0.3719], ["H", "2i", 0.2204, 0.9326, 0.3349], ["H", "2i", 0.2332, 0.1554, 0.0817], ["H", "2i", 0.2583, 0.8894, 0.1421], ["H", "2i", 0.2796, 0.6128, 0.9558], ["H", "2i", 0.2983, 0.3468, 0.9933], ["H", "2i", 0.3558, 0.4137, 0.3458], ["N", "2i", 0.201, 0.6867, 0.1815], ["N", "2i", 0.2114, 0.4775, 0.2101], ["I", "2i", 0.2788, 0.2926, 0.6282], ["I", "2i", 0.302, 0.0243, 0.6904], ["I", "2i", 0.3262, 0.7435, 0.734]], "relaxed_in": "r²SCAN+rVV10", "starting_structure": "a measured one from the Crystallography Open Database"}, "values": {"r²SCAN_gap_without_the_coupling_eV": 1.75, "r²SCAN_gap_with_the_coupling_eV": 1.53, "valence_top_at": "near k = (0.43, −0.4, 0.46)", "conduction_bottom_at": "zone-boundary point k = (0.5, −0.5, 0.5)", "valence_spin_splitting_meV": 0, "valence_spin_splitting_coefficient_α_eV_Å": 0, "conduction_spin_splitting_meV": 0, "conduction_spin_splitting_coefficient_α_eV_Å": 0}, "ground_state": {"method": "r²SCAN+rVV10", "program": "dft", "energy_above_hull_meV_per_atom": 172, "magnetic_order": "none"}, "notes_on_the_results": {"notes": ["Without the coupling, neither edge is a threefold level that lies clear of the other bands, so no split-off energy is given.", "The remaining notes are on the crystal's structure and ground state.", "In our tests on crystals of molecules, so narrow a gap in r²SCAN+rVV10 was typically 25 to 40% narrower than HSE06's, which may itself be too narrow."]}, "run_times": {"this_property": ["r²SCAN single point, 2 runs (44 atoms): 9 s (3×3×3 k-mesh) and 17 s (72 k-points) on 16 vCPUs (Intel Xeon).", "r²SCAN single point with band energies, 2 runs (44 atoms, 3×3×3 k-mesh): 16 s (bands at 29 k-points) and 32 s (bands at 54 k-points) on 16 vCPUs (Intel Xeon).", "r²SCAN+SOC single point with band energies (44 atoms, 3×3×3 k-mesh, with a search for the band edges over many further k-points): 18 s on 16 vCPUs (AMD EPYC).", "Together these used 25 vCPU-minutes."]}}